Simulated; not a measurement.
{"formula": "Fe2B2O5", "space_group": "P-1", "property": "the gap and the moments in a hybrid functional", "method": {"name": "a hybrid functional, starting from the crystal as relaxed in r²SCAN+U (U = 2.5 eV on Fe)", "program": "dft", "settings": {"hybrid": "PBE0"}, "run_in": "PBE0", "as_run": ["The DFT code calculated the crystal as relaxed in r²SCAN+U, with no atom moved and in its magnetic order, in PBE0, which has 25% exact exchange at every range, with the rest of exchange and correlation from PBE."], "in_general": "Bands and any moments are made self-consistent in the hybrid from the ground state's magnetic order, with atoms held and without spin–orbit coupling. The less a crystal screens, the more exact exchange it needs. In our tests against 125 nonmagnetic solids' measured gaps, HSE06 was mostly nearer where PBE0 gave under 5 eV, which averaged 0.5 too wide. PBE0 was nearer above. Beyond 6.5 eV both fell short. The DFT code gives the levels and the moments, and our own scripts find the band edges among them."}, "notes": ["The DFT code calculated the crystal as relaxed in r²SCAN+U, with no atom moved and in its magnetic order, in PBE0, which has 25% exact exchange at every range, with the rest of exchange and correlation from PBE."], "structure": {"cell": {"a": 3.265, "b": 6.134, "c": 9.395, "alpha": 104.11, "beta": 90.67, "gamma": 91.83}, "sites": [["Fe", "2i", 0.2373, 0.3636, 0.101], ["Fe", "2i", 0.2652, 0.7908, 0.6373], ["B", "2i", 0.3038, 0.3204, 0.6454], ["B", "2i", 0.3349, 0.8748, 0.1692], ["O", "2i", 0.2139, 0.0866, 0.1792], ["O", "2i", 0.2355, 0.2728, 0.4994], ["O", "2i", 0.2556, 0.5255, 0.7387], ["O", "2i", 0.262, 0.6904, 0.0571], ["O", "2i", 0.4408, 0.1419, 0.7032]], "relaxed_in": "r²SCAN+U (U = 2.5 eV on Fe)", "starting_structure": "a calculated one from the Materials Project"}, "values": {"band_gap_by_PBE0_in_eV": 4.28}, "notes_on_the_results": {"notes": ["Band gap (PBE0): 4.28 eV, indirect. The least direct gap is 4.43 eV. That is in the zone of the magnetic cell, which is twice as large as the crystal's primitive cell and folds its bands. r²SCAN+U's own gap is 2.87 eV, and its least direct gap is 3.00 eV.", "Moments in PBE0: Fe1 3.43 (3.43 before), Fe2 3.43 (3.43 before) μB, with a net moment of 0.00 μB per formula unit."]}, "run_times": {"this_calculation": ["PBE0 single point with band energies (36 atoms, 20 k-points, bands at 6 k-points, spin-polarised): 3.1 min on 16 vCPUs (AMD EPYC)."]}}